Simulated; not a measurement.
{"formula": "MgZn2Se3", "space_group": "Cc", "property": "point defect", "of": {"defect": "Mg on Zn's site", "site": ["Zn", "4a", 0.0007, 0.2527, 0.5005]}, "method": {"name": "HSE06 supercell at one k-point, with the atoms held where r²SCAN left them after a search in PBEsol, and corrected for its size", "program": "VASP 6.6.1, with our DFT code for the band gap and the permittivities, and pydefect 0.10.1 for the correction"}, "notes": ["VASP then ran HSE06 on one of the defect's structures and on the perfect cell, with the atoms held. Those are the states that were stable in r²SCAN or might become so, and the hybrid hasn't tested any other charge. The valence-band top is the perfect cell's highest level, moved by r²SCAN's step from its k-point to the true top, and the gap of 2.8 eV is HSE06's by our DFT code.", "An electron that might trap itself beside it wasn't sought. Only the nearest neighbours are listed, so longer bonds may be left out.", "The remaining notes are on the crystal's structure and ground state.", "The gap in r²SCAN is typically 20 to 30% too narrow, by our tests."], "caution": "Some of these results are doubtful; see the notes after them.", "structure": {"cell": {"a": 7.051, "b": 12.238, "c": 7.042, "beta": 109.34}, "sites": [["Mg", "4a", 0, 0.0856, 0], ["Zn", "4a", 0.0007, 0.2527, 0.5005], ["Zn", "4a", 0.0019, 0.4172, 0.0005], ["Se", "4a", 0.37, 0.411, 0.1162], ["Se", "4a", 0.3714, 0.2432, 0.629], ["Se", "4a", 0.3861, 0.0824, 0.1296]], "relaxed_in": "r²SCAN", "starting_structure": "a calculated one from the Alexandria database"}, "values": {"host_band_gap_eV": 2.78, "stable_charges": [0], "transition_levels": []}, "ground_state": {"method": "r²SCAN", "program": "our DFT code", "energy_above_hull_meV_per_atom": 13, "magnetic_order": "none"}, "notes_on_the_results": {"notes": ["Charges from +2 to −2 were calculated, in a supercell of 48 atoms whose images lie 10.8 Å apart. There, at one mean-value k-point, away from Γ, VASP relaxed 17 defect structures with PBEsol, and then, with r²SCAN, the best at each charge that the defect held. A relaxation stops, often at its first step in the second functional, once it is predicted to gain under 4 meV more in the first or 8 meV in the second, and that gain is counted. One that runs out of steps may have up to 50 meV left. The size correction (after Kumagai and Oba) uses a static permittivity of 8.4 to 8.5 by axis. Of two sites it is on the one that is lowest at a charge of 0, by 0.01 eV in PBEsol. Its other charges were started only there, and on another site its levels may differ.", "The defect is neutral at every Fermi level, with no level found in the gap. No positive state was found to be stable in the gap. No negative state was found to be stable in the gap.", "Counting from the valence-band top, the study from r²SCAN's energies, in the same gap, has no level in the gap.", "At a charge of 0, it has 4 Se at 2.56 Å, where Zn had 4 Se at 2.46 Å.", "HSE06 often makes so wide a gap too narrow, by a few tenths of an eV or, in the widest, by over 2 eV, so levels may lie further from one edge or both than is given, and one just inside the true gap may be missed."], "on_the_method": {"known_error": "This sort of defect wasn't checked systematically, but donors' levels deeper than 0.1 eV were 0.3 eV from measured ones on average, and anion vacancies' 0.5 eV."}}, "run_times": {"this_property": ["Our DFT code, r²SCAN single point (12 atoms, 36 k-points): 13 s on 4 vCPUs (AMD EPYC).", "Our DFT code, HSE06 single point (12 atoms, 36 k-points): 69 s on 16 vCPUs (AMD EPYC).", "Our DFT code, r²SCAN single point with band energies (12 atoms, 4×4×4 k-mesh, bands at 4 k-points): 18 s on 4 vCPUs (AMD EPYC).", "Our DFT code, r²SCAN DFPT Γ-point phonons, permittivity and Born charges with their ground state (12 atoms, 60 k-points, 5×5×5 k-mesh for the density and further k-points of its own for the field's response): 1.8 min on 16 vCPUs (AMD EPYC).", "pydefect, finite-size charge corrections, 16 runs: 2 to 4 s each on 4 vCPUs (AMD EPYC), summing to 47 s.", "Its runs, timed or not, include those on the perfect crystal, and the semilocal search for the defect's structures."]}}